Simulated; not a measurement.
{"formula": "CeCuTeS", "space_group": "P2_1/c", "property": "magnetic ground state among collinear orders", "method": {"name": "r²SCAN", "program": "dft", "known_error": "On compounds of Ce, Yb and the actinides in our tests, it told rightly whether a magnet has a net moment or is an antiferromagnet in 29 of 41, and gave moments to 30 of 43 that have no magnetic order. Its competing phases and elements may have used any of our builds. Put on one zero, their energies agreed within 0.13 meV per atom in nine of ten, but about one magnetic run in fifty ended in another state."}, "notes": ["The moments are spins alone, and a site's is that within a sphere whose radius is about 0.4 of its atom's shortest bond.", "The values with spin–orbit coupling rest on a further run, with no atom moved and the spins started along c. All the others leave it out. A small change in Ce's spin doesn't show that the coupling matters little.", "r²SCAN leaves the 4f electron of trivalent Ce at the Fermi level, which can make an insulator a metal. A partly filled 4f shell has several states in r²SCAN, and a calculation can end in one that is up to 0.1 eV per atom above the lowest.", "Beside the open 4f shell of trivalent Ce, Eu or Yb, the gap in r²SCAN usually opens at the 4f levels, and was 4 to 8 times too narrow in our tests on five oxides.", "The moment on Ce is the spin alone, without the orbital moment, which opposes the spin and is usually larger."], "caution": "Some of these results are doubtful; see the notes after them.", "values": {"magnetic_order": "ferromagnetic", "kind_of_order_is_decided_in_this_method": true, "net_moment_μB_per_formula_unit": 1.0, "magnetisation_T": 0.13, "site_moments_μB": {"Ce": 1.0}, "with_spin_orbit": {"sizes_of_spin_moments_μB": {"Ce": 0.98}, "net_spin_moment_μB_per_formula_unit": 0.99}, "without_it_on_the_same_k_points": {"sizes_of_spin_moments_μB": {"Ce": 1.0}, "net_spin_moment_μB_per_formula_unit": 1.0}, "list_of_orders": [{"order": "spins opposed in none of the Ce–Ce pairs at 3.94 Å, half at 4.27 Å, none at 5.50 Å, half at 5.66 Å, half at 6.08 Å and none at 6.44 Å", "energy_meV_per_magnetic_atom": -0.4}, {"order": "spins opposed in none of the Ce–Ce pairs at 3.94 Å, half at 4.27 Å, all at 5.50 Å, half at 5.66 Å, half at 6.08 Å and all at 6.44 Å", "energy_meV_per_magnetic_atom": -0.3}, {"order": "spins opposed in none of the Ce–Ce pairs at 3.94 Å, none at 4.27 Å, all at 5.50 Å, none at 5.66 Å, all at 6.08 Å and all at 6.44 Å", "energy_meV_per_magnetic_atom": -0.2}, {"order": "parallel spins", "energy_meV_per_magnetic_atom": 0}, {"order": "spins opposed in none of the Ce–Ce pairs at 3.94 Å, all at 4.27 Å, all at 5.50 Å, all at 5.66 Å, none at 6.08 Å and all at 6.44 Å", "energy_meV_per_magnetic_atom": 0.6}]}, "structure": {"cell": {"a": 6.443, "b": 7.729, "c": 7.486, "beta": 94.71}, "sites": [["Ce", "4e", 0.14, 0.0249, 0.2774], ["Cu", "4e", 0.4292, 0.6533, 0.4567], ["Te", "4e", 0.3793, 0.11, 0.7216], ["S", "4e", 0.0926, 0.727, 0.4997]], "relaxed_in": "r²SCAN", "starting_structure": "a guess, made by putting other elements into another crystal's structure, and relaxing or resizing it with learned potentials"}, "ground_state": {"method": "r²SCAN", "program": "dft", "energy_above_hull_meV_per_atom": 0}, "notes_on_the_results": {"notes": ["By their coarse meshes of k-points, the list's energies can be several meV off.", "The pairs that Te or S bridges at over 140° are Ce–S–Ce at 5.66 Å (164°); and Ce–Te–Ce at 6.44 Å (144°).", "This is the lowest state found from 14 collinear starts. The list's distances and energies, per Ce, are from rougher runs with fewer k-points, on the structure relaxed from parallel spins. With the full k-points, and relaxed only where that promised a gain, the best other state lies 1.2 meV per Ce higher. The list leaves out further states, from +0.5 up."]}}